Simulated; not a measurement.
{"formula": "Mg4Zr", "space_group": "I4/mmm", "property": "Bader charges", "method": {"name": "r²SCAN, with Bader's analysis of the density", "program": "our DFT code", "known_error": "In our tests on over 100 crystals, our DFT code's and VASP's mean charges of an element differed by 0.01 e in the median, and by about 0.3 e at most, in perchlorates, where our DFT code's match a calculation with all the electrons."}, "notes": ["Sites are numbered by element in the order of the structure's list, and are given only where an element's atoms differ by 0.05 e or more.", "A Bader charge is not an oxidation state: in a salt it's usually smaller, and in an alloy it also counts how the atoms share the space.", "Our own script averages the atoms' charges, and gives any maximum of the density on a bond between two like atoms of a non-metal or metalloid to those atoms.", "Electrons between the atoms, as in an electride, count as an atom's unless the density has a maximum there."], "structure": {"cell": {"a": 3.198, "c": 21.797}, "sites": [["Mg", "4e", 0, 0, 0.2008], ["Mg", "4e", 0, 0, 0.3987], ["Zr", "2a", 0, 0, 0]], "relaxed_in": "r²SCAN", "starting_structure": "a calculated one from the Alexandria database"}, "values": {"mean_charges_e": {"Mg": 0.37, "Zr": -1.5}, "charges_of_unlike_sites_e": {"Mg1": -0.24, "Mg2": 0.99}, "mean_basin_volumes_Å3": {"Mg": 18.0, "Zr": 39.3}}, "ground_state": {"method": "r²SCAN", "program": "our DFT code", "energy_above_hull_meV_per_atom": 16, "magnetic_order": "none"}, "run_times": {"this_property": ["Our DFT code, r²SCAN single point with Bader charges (5 atoms, 1,024 k-points): 16 s on 4 vCPUs (AMD EPYC)."]}}